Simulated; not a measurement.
{"formula": "FrNiVF6", "space_group": "Imma", "property": "Bader charges", "method": {"name": "r²SCAN+U (U = 2.4 eV on Ni and 1 eV on V), with Bader's analysis of the density", "program": "our DFT code", "known_error": "In our tests on over 100 crystals, our DFT code's and VASP's mean charges of an element differed by 0.01 e in the median, and by about 0.3 e at most, in perchlorates, where our DFT code's match a calculation with all the electrons."}, "notes": ["A Bader charge is not an oxidation state: in a salt it's usually smaller, and in an alloy it also counts how the atoms share the space.", "Our own script averages the atoms' charges, and gives any maximum of the density on a bond between two like atoms of a non-metal or metalloid to those atoms.", "The values leave out spin–orbit coupling.", "The remaining notes are on the crystal's structure and ground state.", "Nearly all the compounds of Fr from which the hull is built are copies of like elements' compounds, so a missing competing phase is likelier than usual.", "In our tests on five chlorides and bromides, the gap in r²SCAN with a U was up to 1.5 eV too narrow. We have tested no fluoride, whose gap may be several eV too narrow.", "r²SCAN+U can choose the wrong magnetic order, or give one to a crystal that really has none."], "structure": {"cell": {"a": 7.305, "b": 7.461, "c": 10.383}, "sites": [["Fr", "4e", 0, 0.25, 0.6205], ["Ni", "4c", 0.25, 0.25, 0.25], ["V", "4a", 0, 0, 0], ["F", "4e", 0, 0.25, 0.3214], ["F", "4e", 0, 0.25, 0.9324], ["F", "16j", 0.1873, 0.0545, 0.1229]], "relaxed_in": "r²SCAN+U (U = 2.4 eV on Ni and 1 eV on V)", "starting_structure": "a guess, made by putting other elements into another crystal's structure, with its cell estimated from like compounds, by learned potentials and a fit to DFT's volumes"}, "values": {"mean_charges_e": {"Fr": 0.96, "Ni": 1.52, "V": 2.13, "F": -0.77}, "mean_basin_volumes_Å3": {"Fr": 40.5, "Ni": 8.7, "V": 7.7, "F": 14.1}}, "ground_state": {"method": "r²SCAN+U", "program": "our DFT code", "energy_above_hull_meV_per_atom": 0, "magnetic_order": "antiferromagnetic"}, "run_times": {"this_property": ["Our DFT code, r²SCAN+U single point with Bader charges (18 atoms, 5×5×5 k-mesh, spin-polarised): 88 s on 16 vCPUs (Intel Xeon)."]}}